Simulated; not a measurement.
{"formula": "HfSiO4", "space_group": "I4_1/a", "property": "elastic stiffness", "method": {"name": "r²SCAN, from the stresses under strains of about 1% with the atoms relaxed, at 0 K", "program": "dft", "known_error": "In our tests of r²SCAN on semiconductors and insulators without moments, the bulk modulus was typically 6% from the measured one (167 crystals), and the shear modulus 4%, mostly too high (57)."}, "notes": ["The constants are the independent ones, in Voigt's notation, with x along a and y in the plane of a and b.", "The first three moduli are a polycrystal's, as Hill's means of Reuss's and Voigt's bounds, and they give the sound speeds and the Debye temperature. The hydrostatic bulk modulus is a single crystal's, in the limit of zero pressure. The minimum conductivity is Cahill's estimate of what vibrations alone would carry in the same solid fully disordered, at high temperature, and isn't the crystal's.", "An elastically stable crystal can still have unstable vibrations.", "The values leave out spin–orbit coupling.", "The remaining notes are on the crystal's structure and ground state.", "The gap in r²SCAN is typically 20 to 30% too narrow, by our tests."], "values": {"bulk_modulus_GPa": 257, "shear_modulus_GPa": 123, "young_modulus_GPa": 318, "poisson_ratio": 0.29, "elastically_stable": true, "elastic_constants_GPa": {"C11": 474, "C12": 200, "C13": 160, "C33": 356, "C44": 105, "C66": 158, "C16": 30.6}, "density_g_per_cm3": 7.71, "hydrostatic_bulk_modulus_GPa": 253, "bulk_modulus_bounds_GPa": [253, 261], "shear_modulus_bounds_GPa": [120, 126], "universal_anisotropy_index": 0.27, "bulk_over_shear_modulus": 2.09, "young_moduli_along_x_y_z_GPa": [351, 351, 280], "linear_compressibilities_along_x_y_z_per_TPa": [1.04, 1.04, 1.87], "longitudinal_sound_speed_km_per_s": 7.39, "transverse_sound_speed_km_per_s": 3.99, "mean_sound_speed_km_per_s": 4.46, "debye_temperature_K": 622, "minimum_lattice_thermal_conductivity_W_per_m_K": 1.9}, "measured": ["Measured on HfSiO4 (I41/amd): Young's modulus 297 GPa (powder, nanoindentation).", "Measured: density 7.76 g/cm³ (scheelite type)."], "structure": {"origin_choice": 2, "cell": {"a": 4.72, "c": 10.461}, "sites": [["Hf", "4a", 0, 0.25, 0.125], ["Si", "4b", 0, 0.25, 0.625], ["O", "16f", 0.1577, 0.0103, 0.2975]], "relaxed_in": "r²SCAN", "starting_structure": "a calculated one from the Alexandria database"}, "ground_state": {"method": "r²SCAN", "program": "dft", "energy_above_hull_meV_per_atom": 71, "magnetic_order": "none"}, "notes_on_the_results": {"notes": ["The remaining notes are on the crystal's structure and ground state.", "The crystal lies 71 meV per atom above another structure of this formula, a measured one (COD 9000852) in space group I4_1/amd."]}, "run_times": {"this_property": ["r²SCAN relaxation in a fixed cell for the elastic constants, 4 runs (12 atoms, 144 k-points): from 8 s (4 steps) to 17 s (5 steps) on 16 vCPUs (AMD EPYC), summing to 50 s."]}}